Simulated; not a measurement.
{"formula": "K2ScGaBr6", "space_group": "R-3", "property": "band gap", "method": {"name": "HSE06, without phonons or spin–orbit coupling, but for the values that name the coupling", "program": "dft", "known_error": "In our tests on 31 oxides and halides of Zn, Cd, Ga, In, Ge, Sn or Sb, HSE06's gap was nearly always narrower than the measured one, by 0.55 eV on average."}, "notes": ["Coordinates of k are in the reciprocal axes of the conventional cell."], "caution": "The crystal's structure or ground state is in some doubt; see the notes after the results.", "structure": {"cell": {"a": 7.924, "c": 18.01}, "sites": [["K", "6c", 0, 0, 0.2385], ["Sc", "3a", 0, 0, 0], ["Ga", "3b", 0, 0, 0.5], ["Br", "18f", 0.0343, 0.4266, 0.7506]], "relaxed_in": "r²SCAN+rVV10", "starting_structure": "a calculated one from the Alexandria database"}, "values": {"band_gap_eV": 3.4, "gap_type": "direct", "valence_top_at": "zone-boundary point k = (0.5, 0, 0.5)", "conduction_bottom_at": "zone-boundary point k = (0.5, 0, 0.5)", "least_direct_gap_eV": 3.4, "band_gap_with_spin_orbit_eV": 3.39}, "ground_state": {"method": "r²SCAN+rVV10", "program": "dft", "energy_above_hull_meV_per_atom": 65, "band_gap_eV": 2.63, "magnetic_order": "none"}, "notes_on_the_results": {"notes": ["The valence bands are as high at the zone-boundary point k = (0, 0, 1.5), to within 0.01 eV.", "The gap with spin–orbit coupling is HSE06's, less the 0.01 eV that the coupling takes from the gap in r²SCAN on this structure.", "The remaining notes are on the crystal's structure and ground state.", "The crystal's relaxation moved far from the starting structure.", "The crystal's relaxation began in space group R3 with 10 atoms in the primitive cell, and ended within 0.03 Å of the higher symmetry of space group R-3."]}, "run_times": {"this_property": ["HSE06 single point with band energies (10 atoms, 3×3×3 k-mesh, bands at 4 k-points): 24 s on 16 vCPUs (Intel Xeon).", "r²SCAN single point, 2 runs (10 atoms): 11 s (3×3×3 k-mesh) and 16 s (5×5×5 k-mesh) on 4 vCPUs (Intel Xeon).", "r²SCAN single point with band energies, 2 runs (10 atoms, 3×3×3 k-mesh): 22 s (bands at 41 k-points) and 23 s (bands at 48 k-points) on 4 vCPUs (Intel Xeon).", "r²SCAN+SOC single point with band energies (10 atoms, 3×3×3 k-mesh, with a search for the band edges over many further k-points): 18 s on 16 vCPUs (Intel Xeon).", "Together these used 16 vCPU-minutes.", "Of these, the runs added for a study of the band edges with spin–orbit coupling (methods run: r²SCAN, r²SCAN+SOC) used 9.6 vCPU-minutes.", "A calculation may also rest on runs that weren't added for it."]}}